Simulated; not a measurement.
{"material": "Fm-3m ThN(111) on Fm-3m CoSi₂(111)", "family": "joints between two conductors", "design": {"substrate": "CoSi2", "film": "ThN", "fit": 1}, "method": "One abrupt interface between two stoichiometric slabs in vacuum, at 0 K, with the film strained to the substrate. Indices are on the axes of each space group's standard setting. Each crystal was relaxed beforehand in r²SCAN+rVV10 in VASP. The learned potential PET-MAD ranked its faces and endings, and with D3 chose the arrangement, and but for magnetic metals and some other magnets set the film's thinning and inner displacements and each slab's far face, which DFT holds as they are. r²SCAN+rVV10 in our DFT code (PAW, 480 eV, dipole correction) relaxed up to 6 Å on each side of the interface, and the same atoms of each slab alone, for up to three pairs of endings. The values are those of the pair with the highest work of separation less the cost of its two cuts, which is the potential's less what the bare slabs gain in DFT.", "check_against_measurements": {"summary": "The works were compared with published values for 30 pairs. The 6 pairs of solid elements, whose values rest on estimated surface energies, were 0.27 J/m² off (root mean square), but the 24 of a metal on a carbide, nitride or boride, mostly measured as liquid drops and then raised by 28% (the median by which the solid metals' calculated surface energies exceed their liquids' measured surface tensions), were 1.3 J/m² too high on average, and their differences hardly beat predicting none (1.15 against 1.26 J/m²). The work functions of 41 faces, nearly all of elements, were 0.31 eV off, and 0.11 eV too low on average. Works between other compounds, and the distance, are unchecked. About a fifth of the library was added after this comparison: most of its magnets, ordered alloys and semimetals, every crystal of over 24 atoms, and those with Pr, Nd or a noble gas.", "properties": {"work of separation": {"bar": "missed, with an error in a change of 1.18 J/m², against a bar of 0.45 and 1.44 for predicting no change", "least_change_taken_as_resolved": "1.45 J/m²"}, "contact potential": {"bar": "missed, with an error in a change of 0.41 eV, against a bar of 0.30 and 0.82 for predicting no change", "least_change_taken_as_resolved": "0.45 eV"}}}, "warnings": ["Nothing tests how far the two crystals would react in time, or whether this interface could be grown. Other faces, endings or oxygen contents can give very different values."], "substrate": {"formula": "CoSi2", "space_group": "Fm-3m", "lattice_lengths_A": [5.308, 5.308, 5.308], "face": "(111)", "cells_in_the_ending": 1, "outer_planes_before_relaxing": "Si, Co at 0.8 Å, Si at 1.5 Å", "on_the_relaxed_bare_face": "each element's outermost atom lies at a depth of 0.0 Å for Si and 0.6 Å for Co", "bare_work_function_eV": 5.23}, "film": {"formula": "ThN", "space_group": "Fm-3m", "lattice_lengths_A": [5.16, 5.16, 5.16], "face": "(111)", "cells_in_the_ending": 1, "outer_planes_before_relaxing": "Th, N at 1.5 Å, Th at 3.0 Å", "on_the_relaxed_bare_face": "each element's outermost atom lies at a depth of 0.0 Å for Th and 1.3 Å for N", "note": "The lattice lengths are the unstrained crystal's, and the bare levels the strained film's.", "bare_work_function_eV": 3.73}, "fit": "1 cell of ThN(111) on 1 of CoSi₂(111), with [1-10] along [10-1], in 12.2 Å² and 20 atoms; the film is strained by +2.9% and +2.9% in the plane and −2.8% along its normal", "values": {"work_of_separation_J_per_m2": 4.68, "shortest_distance_across_A": 2.95, "contact_potential_eV": -1.5}, "standard_errors": {}, "definitions": {"work_of_separation_J_per_m2": "The energy to part the interface into two relaxed slabs, with the film still strained.", "shortest_distance_across_A": "The shortest distance between an atom of the substrate and one of the film.", "contact_potential_eV": "The film's work function less the substrate's, on the bare faces that join."}, "search": ["the learned potential PET-MAD, with D3's dispersion, relaxed 32 placings of 2 pairs of endings, and has a work of separation of 4.74 J/m² for this one", "CoSi₂ ends, before relaxing and in one cell of its face, in Si, Co at 0.8 Å, Si at 1.5 Å", "ThN ends, before relaxing and in one cell of its face, in Th, N at 1.5 Å, Th at 3.0 Å"], "other_endings": [], "bonding": "shortest distance across 2.95 Å (Th–Si, the film's atom first); contacts within 1.17 times their covalent radii and 0.7 Å of both atoms' shortest: Th–Si 32.8 per nm² at 2.95–3.37 Å, Th–Co 24.6 per nm² at 3.34–3.35 Å", "structure": {"cell_A": [[3.753, 0.0, 0.0], [-1.877, 3.25, 0.0], [0.0, 0.0, 35.84]], "symbols": "Si Co Si Si Co Si Si Co Si Si Co Si N Th N Th N Th N Th", "substrate_atoms": 12, "positions_from_the_learned_potential_A": [[-0.01, 2.17, 7.01], [1.87, 3.25, 7.63], [1.87, 1.08, 8.41], [3.75, 0.0, 9.93], [1.87, 1.08, 10.7], [-0.0, 2.17, 11.47], [1.88, 1.08, 12.99], [-0.0, 2.17, 13.78], [1.88, 3.25, 14.5], [0.0, 2.16, 16.01], [1.88, 3.25, 16.85], [1.88, 1.08, 17.34], [3.75, 0.01, 28.83], [-0.0, 2.17, 28.15], [1.88, 1.09, 26.29], [3.75, 0.0, 25.1], [0.0, 2.17, 23.67], [1.87, 1.08, 22.19], [-1.88, 3.25, 20.87], [-0.0, 2.16, 19.37]], "relaxed_positions_A": [[-0.01, 2.17, 7.01], [1.87, 3.25, 7.63], [1.87, 1.08, 8.41], [3.75, 0.0, 9.93], [1.87, 1.08, 10.7], [-0.0, 2.17, 11.47], [1.86, 1.09, 13.01], [-0.01, 2.17, 13.76], [1.87, 3.25, 14.53], [-0.0, 2.17, 16.03], [1.87, 3.25, 16.85], [1.87, 1.09, 17.4], [3.75, -0.0, 28.97], [0.0, 2.17, 28.3], [1.88, 1.08, 26.43], [3.76, -0.0, 25.25], [0.01, 2.16, 23.82], [1.88, 1.08, 22.31], [-1.88, 3.25, 20.91], [-0.0, 2.17, 19.4]], "largest_force_eV_per_A": 0.026}, "run_times": ["structure search with the learned potential PET-MAD and D3 (20 atoms): 108 s on 16 vCPUs (AMD EPYC).", "r²SCAN+rVV10 relaxation of a slab in our DFT code, 2 runs (12 to 20 atoms): 23 to 75 s each on 16 vCPUs (Intel Xeon).", "r²SCAN+rVV10 single point of a slab in our DFT code, 2 runs (12 to 20 atoms): 14 to 30 s each on 16 vCPUs (Intel Xeon).", "r²SCAN+rVV10 relaxation of a slab in our DFT code (8 atoms): 57 s on 16 vCPUs (Intel Xeon).", "r²SCAN+rVV10 single point of a slab in our DFT code (8 atoms): 21 s on 16 vCPUs (Intel Xeon)."]}